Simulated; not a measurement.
{"material": "Ag(111) on N-ended MoN(11−20) (δ-MoN structure)", "family": "metal films on conducting carbides and nitrides", "design": {"metal": "Ag(111)", "substrate": "MoN(11-20):N"}, "interface": "Ag(111) on N-ended MoN(11−20) (δ-MoN structure)", "metal_structure": "fcc", "model": "A clean film on a clean face, at 0 K. It is strained to a common cell with at least six of its atoms to a layer, and never to a smaller one or a multiple of that, even where the two lattices match, so it usually meets the face at many different sites. The work of adhesion is the work to part them, or twice the metal's surface energy if that is less. The contact angle follows from it by the Young–Dupré equation.", "method": "r²SCAN+rVV10 with PAW at 450 eV, in the DFT code. The learned potential PET-MAD searched for the face's reconstruction and the film's placing, and DFT relaxed the lowest that it found, with the ceramic's lower half held and the film's outer layers rigid. There is no dipole correction. Each material's crystal and surface energy, and an insulator's band edges, were calculated once beforehand, and aren't among this design's timed runs.", "check_against_measurements": {"summary": "The work of adhesion was compared with published wetting, mostly read at second hand (Samsonov 1980, Xiao 1996, Nicholas 1998, Frage 2002, and others). Nearly all is of liquid drops, whose works were divided by 0.78, the median ratio of the liquids' measured tensions to the calculated surface energies. Only six pairs on these crystals were scored, too few for a verdict. Changes between Ag, Cu, Co and Ni on TiN were 0.89 J/m² off, against 1.68 for predicting none. The one change of substrate was 2.7 J/m² off, against a single doubtful angle for Co on ZrN, so the least change is supported only for a change of metal. On TiN and TiC, Ag, Cu, Co and Sn came out 0.5 to 1.2 J/m² too high. Pairs that reacted in the laboratory or were disputed were left out, though some are allowed here, such as Co on TiC. The angle was not scored, and the height is unchecked. Those six are all on the rock salt structure. Two that were found later, Cu on Mo₂C and Ag on Ti₂SnC, were missed by 0.1 and 0.2 J/m². The second was calculated to wet fully, so its value is just twice silver's surface energy. The other structures are unchecked, as are films of Sb, Bi and compounds.", "properties": {"work of adhesion": {"bar": "missed, with an error in a change of 1.30 J/m² where at most 0.45 was allowed, on 4 independent changes where 8 were needed", "least_change_taken_as_resolved": "1.5 J/m²"}}}, "warnings": ["This face's ending names its highest atoms, or an ionic crystal's highest cation, which needn't make up its whole outer plane."], "work_of_adhesion_J_per_m2": 1.07, "work_to_part_J_per_m2": 1.07, "work_to_part_before_sides_relax_J_per_m2": 1.18, "work_to_part_by_PET_MAD_J_per_m2": 0.67, "given_back_as_sides_relax_J_per_m2": {"film": 0.03, "ceramic": 0.08}, "contact_angle_degrees": 98, "metal_surface_energy_J_per_m2": 1.24, "ceramic_surface_energy_mean_of_both_faces_J_per_m2": 2.89, "first_layer_above_highest_ceramic_atom_angstrom": 1.63, "first_layer_to_nearest_ceramic_atom": {"Ag–Mo": {"least_angstrom": 3.1, "mean_angstrom": 3.29, "film_atoms": 8, "film_atoms_near_the_least": 6, "near_means_within_angstrom": 0.35}, "Ag–N": {"least_angstrom": 2.26, "mean_angstrom": 2.47, "film_atoms": 8, "film_atoms_near_the_least": 6, "near_means_within_angstrom": 0.35}}, "in_the_top_angstrom_of_a_cell_of_the_bare_face": "2 N", "area_angstrom2": 55.8, "film_principal_strains": [-0.007, -0.0232], "angle_as_laid_between_film_shortest_in_plane_bond_and_face_shortest_repeat_degrees": 0.0, "k_mesh": [5, 3, 1], "crystals": ["MoN is indexed in P63mc, with a = 5.723 Å, c = 5.630 Å, as DFT relaxed it. It started from the Crystallography Open Database's entry 1532798, which PET-MAD relaxed first."], "structure_relaxed_by_PET_MAD": {"cell_angstrom": [[0.0, -5.63, 0.0], [9.913, 0.0, 0.0], [0.0, 0.0, 28.057]], "elements": ["Mo", "Mo", "N", "N", "N", "N", "Mo", "Mo", "Mo", "N", "N", "N", "Mo", "Mo", "N", "Mo", "Mo", "Mo", "N", "N", "N", "N", "Mo", "Mo", "N", "N", "N", "Mo", "Mo", "Mo", "Mo", "N", "Mo", "Mo", "N", "N", "N", "N", "Mo", "Mo", "N", "N", "Mo", "N", "Mo", "Mo", "Mo", "N", "Ag", "Ag", "Ag", "Ag", "Ag", "Ag", "Ag", "Ag", "Ag", "Ag", "Ag", "Ag", "Ag", "Ag", "Ag", "Ag", "Ag", "Ag", "Ag", "Ag", "Ag", "Ag", "Ag", "Ag", "Ag", "Ag", "Ag", "Ag", "Ag", "Ag", "Ag", "Ag"], "positions_angstrom": [[2.433, -2.884, 12.495], [7.497, -0.072, 12.492], [5.935, -1.342, 12.488], [3.98, -4.158, 12.466], [7.631, -4.258, 13.726], [2.454, -1.439, 13.732], [2.5, 0.021, 12.47], [7.417, -2.802, 12.47], [5.087, -2.794, 11.204], [3.29, -1.499, 11.147], [6.623, -4.317, 11.156], [0.906, -4.212, 12.456], [0.022, 0.034, 11.186], [9.903, -2.802, 11.196], [9.001, -1.405, 12.396], [4.821, -5.608, 11.199], [7.348, -2.809, 9.741], [2.566, -5.623, 9.738], [0.771, -1.375, 9.768], [9.144, -4.184, 9.762], [4.123, -4.172, 9.73], [5.792, -1.356, 9.731], [7.503, -5.621, 9.601], [2.41, -2.806, 9.601], [8.261, -1.539, 8.288], [1.652, -4.354, 8.288], [6.608, -4.176, 8.288], [0.136, -2.806, 8.288], [4.957, -0.02, 8.288], [4.957, -2.835, 8.288], [9.777, -5.621, 8.288], [3.305, -1.361, 8.288], [2.448, -2.816, 6.882], [7.464, -0.001, 6.88], [5.84, -1.372, 6.889], [4.072, -4.188, 6.888], [9.051, -4.133, 6.86], [0.861, -1.318, 6.861], [2.514, -5.617, 6.649], [7.398, -2.8, 6.65], [3.426, -1.473, 5.532], [1.543, -4.289, 5.5], [5.072, -2.859, 5.676], [6.487, -4.289, 5.532], [9.75, -0.094, 5.665], [0.164, -2.909, 5.664], [4.842, -0.044, 5.676], [8.369, -1.473, 5.5], [10.899, -7.084, 15.446], [18.403, -5.707, 15.442], [15.899, -7.084, 15.305], [13.452, -5.662, 15.442], [10.953, -9.901, 15.285], [18.407, -8.47, 15.434], [15.866, -9.898, 15.386], [13.449, -8.516, 15.432], [11.792, -8.501, 17.799], [19.231, -7.087, 17.796], [16.747, -8.492, 17.792], [14.283, -7.088, 17.787], [11.792, -5.674, 17.803], [19.243, -9.902, 17.781], [16.745, -5.681, 17.794], [14.281, -9.901, 17.786], [12.635, -9.905, 20.204], [10.156, -8.498, 20.204], [17.591, -9.905, 20.204], [15.113, -8.498, 20.204], [12.635, -7.09, 20.204], [10.156, -5.683, 20.204], [17.591, -7.09, 20.204], [15.113, -5.683, 20.204], [10.982, -7.09, 22.557], [18.417, -5.683, 22.557], [15.939, -7.09, 22.557], [13.461, -5.683, 22.557], [10.982, -9.905, 22.557], [18.417, -8.498, 22.557], [15.939, -9.905, 22.557], [13.461, -8.498, 22.557]]}, "structure_relaxed_by_DFT": {"cell_angstrom": [[0.0, -5.63, 0.0], [9.913, 0.0, 0.0], [0.0, 0.0, 28.057]], "elements": ["Mo", "Mo", "N", "N", "N", "N", "Mo", "Mo", "Mo", "N", "N", "N", "Mo", "Mo", "N", "Mo", "Mo", "Mo", "N", "N", "N", "N", "Mo", "Mo", "N", "N", "N", "Mo", "Mo", "Mo", "Mo", "N", "Mo", "Mo", "N", "N", "N", "N", "Mo", "Mo", "N", "N", "Mo", "N", "Mo", "Mo", "Mo", "N", "Ag", "Ag", "Ag", "Ag", "Ag", "Ag", "Ag", "Ag", "Ag", "Ag", "Ag", "Ag", "Ag", "Ag", "Ag", "Ag", "Ag", "Ag", "Ag", "Ag", "Ag", "Ag", "Ag", "Ag", "Ag", "Ag", "Ag", "Ag", "Ag", "Ag", "Ag", "Ag"], "positions_angstrom": [[2.421, -2.872, 12.489], [7.471, -0.064, 12.47], [5.918, -1.348, 12.515], [3.965, -4.141, 12.458], [7.598, -4.267, 13.736], [2.481, -1.422, 13.741], [2.54, 0.019, 12.476], [7.365, -2.808, 12.491], [5.089, -2.771, 11.182], [3.282, -1.512, 11.136], [6.623, -4.324, 11.143], [0.942, -4.233, 12.436], [0.039, 0.005, 11.188], [9.879, -2.81, 11.176], [8.943, -1.429, 12.375], [4.816, -5.585, 11.183], [7.33, -2.81, 9.767], [2.568, -5.629, 9.758], [0.77, -1.369, 9.76], [9.138, -4.186, 9.761], [4.129, -4.173, 9.727], [5.777, -1.353, 9.734], [7.503, -5.621, 9.601], [2.41, -2.806, 9.601], [8.261, -1.539, 8.288], [1.652, -4.354, 8.288], [6.608, -4.176, 8.288], [0.136, -2.806, 8.288], [4.957, -0.02, 8.288], [4.957, -2.835, 8.288], [9.777, -5.621, 8.288], [3.305, -1.361, 8.288], [2.448, -2.816, 6.882], [7.464, -0.001, 6.88], [5.84, -1.372, 6.889], [4.072, -4.188, 6.888], [9.051, -4.133, 6.86], [0.861, -1.318, 6.861], [2.514, -5.617, 6.649], [7.398, -2.8, 6.65], [3.426, -1.473, 5.532], [1.543, -4.289, 5.5], [5.072, -2.859, 5.676], [6.487, -4.289, 5.532], [9.75, -0.094, 5.665], [0.164, -2.909, 5.664], [4.842, -0.044, 5.676], [8.369, -1.473, 5.5], [10.9, -7.082, 15.435], [18.41, -5.703, 15.395], [15.917, -7.081, 15.256], [13.453, -5.658, 15.406], [10.969, -9.894, 15.268], [18.41, -8.461, 15.398], [15.864, -9.893, 15.39], [13.453, -8.518, 15.387], [11.808, -8.498, 17.745], [19.238, -7.085, 17.745], [16.76, -8.49, 17.737], [14.3, -7.089, 17.722], [11.805, -5.673, 17.749], [19.255, -9.901, 17.723], [16.758, -5.682, 17.735], [14.286, -9.902, 17.735], [12.66, -9.903, 20.112], [10.182, -8.495, 20.112], [17.617, -9.903, 20.112], [15.139, -8.495, 20.112], [12.66, -7.088, 20.112], [10.182, -5.68, 20.112], [17.617, -7.088, 20.112], [15.139, -5.68, 20.112], [11.008, -7.088, 22.465], [18.443, -5.68, 22.465], [15.965, -7.088, 22.465], [13.486, -5.68, 22.465], [11.008, -9.903, 22.465], [18.443, -8.495, 22.465], [15.965, -9.903, 22.465], [13.486, -8.495, 22.465]]}, "run_times": ["search of a film's placings with PET-MAD (80 atoms): 57 s on 16 vCPUs (AMD EPYC).", "r²SCAN+rVV10 relaxation of a slab, 5 runs (32 to 80 atoms): 58 to 261 s each on 16 vCPUs (AMD EPYC, Intel Xeon)."]}